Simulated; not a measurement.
{"defect": "a vacancy of Ta", "place": "in the electrode's outer plane at interface 1", "stack": "amorphous HfO₂ between TaN(001) electrodes", "series": ["The electrode's outermost Ta site at interface 1, in a stack of amorphous HfO₂ between TaN(001) electrodes, by what takes it", "A vacancy of Ta, in a stack of amorphous HfO₂ between TaN(001) electrodes, by its depth"], "model": "The clean cell has 301 atoms and an area of 126 Å², with sides of 11.2 and 11.2 Å. It repeats the electrode and the oxide with no vacuum, so it's a shorted capacitor with two interfaces, whose outer planes of metal are 18.6 Å apart. The electrode is 5 atomic planes of stoichiometric rock-salt TaN(001). It has r²SCAN's lattice. The oxide has its exact formula, with no further oxygen for the electrode. So thin a glass lies partly in layers along the electrodes. The learned potential PET-MAD melted the oxide and cooled it over 19 ps to its bulk's density, with springs that kept the electrode whole and the layers from mixing. r²SCAN took the lowest of 3 such stacks, moved oxygen between its faces and its middle to let out a frozen charge, tried 28 local disturbances on it (none of the last round lowered it by over 0.06 eV), and relaxed its atoms and period. It is one model, and a real interface has many structures. A barrier comes from a straight line through the oxide's inner potentials, extended towards the metal, though in a glass they can bend. ", "method": "Plane-wave PAW DFT, with waves that fade out about a cutoff of 510 eV and end at 561, a shifted 2×2×1 k-mesh and 0.2 eV of Gaussian smearing, extrapolated to none. The meta-GGA r²SCAN relaxed all the atoms. The screened hybrid HSE06, the meta-GGA LAK and the GGA PBEsol are single points on its structures. Each functional's last run had a search for lower electronic states, and a free spin unless a note says otherwise. A hybrid gives the oxide the widest gap of these, and is the least suited to the metal. The learned potential PET-MAD relaxed 25 starts at this site. r²SCAN relaxed 3 of the resulting forms. Before r²SCAN's lowest form was chosen, another learned potential relaxed 64 distortions of the best so far, which gave no new form to try. The lattice is the clean stack's. Every formation energy includes r²SCAN's step to a 4×4×1 mesh, which is +0.01 eV. The oxide's band edges are its bulk's in the same functional, lined up by the potential at its inner atoms. A glass's lie in the tails of its bands. The cell is neutral, so any charge on the defect comes from the electrodes, whose Fermi level sets it. Every value is for this cell's 8.0 × 10¹³ defects per cm², with no correction to a lone defect. Inside the oxide that density favours smaller charges, lowers a positive defect's levels and raises a negative one's. No value has vibrations or temperature.", "known_errors": "Against 10 measured barriers for electrons, in stacks with stoichiometric interfaces, HSE06 was 1.34 eV off on average (42% of their size), mostly too low. That failed our check, as it did no better between like cases than predicting no change. Against 8 measured barriers for electrons, in stacks with oxidised interfaces, HSE06 was 0.80 eV off on average (25% of their size), mostly too low. That failed our check, as it did no better between like cases than predicting no change. A defect's shift of the barrier had the measured sign in 9 of 9 cases in HSE06, as a median over sites, though 7 of those medians were under 0.1 eV. No formation energy or size of a shift was checked. Where this model's barriers differ from a real gate's, a defect inside the oxide can take another charge there, and its energy differs by about its charge times that. In r²SCAN, doubling the cell's area (at one k-point) lowered the formation energies of charged defects inside the oxide by 0.07 to 0.21 eV in HfO₂ (four cases, averaging 3.5% of their mean size) and by 0.4 to 0.5 eV in SiO₂ (three, 23%). It moved two in amorphous Al₂O₃ by −0.1 and +0.7 eV, the second of which had rebuilt the small cell's glass, and two at an interface by up to 0.06 eV. A harder search, from other random starts, agreed within 0.02 eV in 22 of 23 sampled cases, and lowered one O vacancy in a glass by 1.4 eV (23%). Both used only PET-MAD. Further starts from another learned potential lowered 5 of 50 cases by over 0.1 eV, by a median of 0.4 eV (19%) and up to 4.8, and the method says whether this case had those. No search annealed, so a lower form can still be missed, above all in a glass.", "notes": ["In HSE06, LAK, r²SCAN and PBEsol the oxide's inner atoms hold a little charge at the Fermi level, in the tails of the electrode's states or in states of their own."], "conventions": "A formation energy exchanges atoms with bcc Ta. A solid element has its r²SCAN structure and no spin, and a hybrid's energy for a metal is a doubtful zero. Edges and peaks count from the Fermi level, and the near atoms' places from the defect, with z rising through the oxide from interface 1 to 2. The barrier runs from the Fermi level to the oxide's conduction edge. The bands' shift fades towards a far electrode because the two are shorted. The barrier's shift follows that of the bands back to the nearer interface, and a positive one raises the electrode's effective work function.", "the_site_in_the_clean_stack_in_r²SCAN": [{"atom": "Ta125", "bonds_angstrom": ["N 2.10", "N 2.18", "N 2.21", "O 2.26", "N 2.27", "N 2.31"], "bader_charge": 2.0}], "formation_energy_eV": {"HSE06": 0.42, "LAK": -0.29, "r²SCAN": 0.32, "PBEsol": 0.66}, "shift_of_that_barrier_eV": {"HSE06": 0.15, "LAK": 0.11, "r²SCAN": 0.09, "PBEsol": 0.08}, "agreement_of_the_functionals": {"formation_energy": "opposite signs, with a spread of 0.95 eV, or 225% of its mean size", "shift_of_the_barrier": "the same sign in all, with a spread of 0.07 eV, or 65% of its mean size"}, "relaxed_structure": {"r²SCAN": {"bonds_angstrom": {"N91": {"Ta101": 2.13, "Ta96": 2.15, "Ta73": 2.16, "Ta102": 2.23, "Ta95": 2.27}, "N113": {"Ta124": 1.98, "Ta95": 2.15, "Ta118": 2.21, "Ta117": 2.25}, "N121": {"Ta124": 2.1, "Ta101": 2.12, "Ta129": 2.18, "Ta128": 2.24}, "O193": {"Hf183": 2.09, "Hf164": 2.09, "Hf167": 2.09}, "N122": {"Ta102": 2.15, "Hf167": 2.21, "Ta129": 2.23, "Ta116": 2.25, "Ta126": 2.27}, "N114": {"Ta126": 2.06, "Ta118": 2.07, "Ta119": 2.16, "Ta96": 2.19}}, "distances_across_the_vacancy_angstrom": {"O193–N122": {"now": 3.19, "clean": 2.91}, "N91–N114": {"now": 3.1, "clean": 2.93}, "N122–N114": {"now": 3.18, "clean": 3.02}, "N121–O193": {"now": 3.28, "clean": 3.03}, "N91–N122": {"now": 3.25, "clean": 3.12}, "N113–N114": {"now": 3.21, "clean": 3.12}}, "largest_move_of_a_host_atom_angstrom": {"within 5 Å": 0.31, "beyond": 0.08}, "near_atoms_angstrom": {"N91": [-0.23, 0.13, -2.16], "N113": [2.11, 0.56, -0.02], "N121": [0.27, -2.19, -0.03], "N122": [-2.35, -0.29, 0.26], "N114": [-0.57, 2.32, 0.0], "O193": [-0.13, -0.2, 2.54], "Ta124": [2.22, -1.41, 0.1], "Ta101": [0.37, -1.92, -2.13], "Ta95": [2.03, 0.37, -2.15], "Ta118": [1.47, 2.67, 0.04], "Ta102": [-2.38, -0.41, -1.89], "Ta129": [-1.89, -2.45, -0.01], "Ta96": [-0.65, 2.24, -2.19], "Ta126": [-2.6, 1.95, 0.0], "Hf167": [-2.22, -0.21, 2.46], "O182": [2.05, -1.8, 2.07], "O220": [-1.67, -2.47, 2.11], "Hf183": [0.25, -2.18, 3.08], "Hf164": [0.61, 0.95, 4.12], "Ta73": [-0.09, 0.05, -4.32], "Ta117": [4.33, 0.91, 0.11], "Ta128": [-4.38, 0.06], "Ta119": [-0.83, 4.46, 0.05], "Ta116": [-4.55, -0.71, 0.05]}}}, "other_minima_without_the_electronic_search": {"r²SCAN": [{"eV_higher": 0.88}]}, "electrons": {"HSE06": {"oxide_edges_nearest_the_defect_in_the_clean_stack_eV": {"valence": -4.27}, "bader_charges": {"N91": -1.77, "N113": -1.66, "N121": -1.71, "O193": -1.35, "N122": -1.77, "N114": -1.67}, "their_changes_from_the_clean_stack": {"N91": 0.1, "N113": 0.1, "N121": 0.09, "O193": 0.06, "N122": 0.09, "N114": 0.1}, "spin_on_the_near_atoms_muB": 0.0, "shift_of_the_oxide's_bands_eV_by_distance_from_that_interface": {"4 Å": 0.13, "7 Å": 0.11, "9 Å": 0.09, "12 Å": 0.07, "15 Å": 0.04}}, "LAK": {"oxide_edges_nearest_the_defect_in_the_clean_stack_eV": {"valence": -3.64}, "bader_charges": {"N91": -1.84, "N113": -1.71, "N121": -1.76, "O193": -1.35, "N122": -1.83, "N114": -1.73}, "their_changes_from_the_clean_stack": {"N91": 0.11, "N113": 0.11, "N121": 0.1, "O193": 0.06, "N122": 0.09, "N114": 0.1}, "spin_on_the_near_atoms_muB": 0.04, "shift_of_the_oxide's_bands_eV_by_distance_from_that_interface": {"4 Å": 0.1, "7 Å": 0.07, "9 Å": 0.07, "12 Å": 0.05, "15 Å": 0.03}}, "r²SCAN": {"oxide_edges_nearest_the_defect_in_the_clean_stack_eV": {"valence": -3.52}, "bader_charges": {"N91": -1.75, "N113": -1.64, "N121": -1.68, "O193": -1.32, "N122": -1.75, "N114": -1.65}, "their_changes_from_the_clean_stack": {"N91": 0.1, "N113": 0.1, "N121": 0.09, "O193": 0.07, "N122": 0.09, "N114": 0.1}, "spin_on_the_near_atoms_muB": 0.03, "shift_of_the_oxide's_bands_eV_by_distance_from_that_interface": {"4 Å": 0.09, "7 Å": 0.07, "9 Å": 0.06, "12 Å": 0.04, "15 Å": 0.03}}, "PBEsol": {"oxide_edges_nearest_the_defect_in_the_clean_stack_eV": {"valence": -3.16}, "bader_charges": {"N91": -1.65, "N113": -1.54, "N121": -1.59, "O193": -1.26, "N122": -1.65, "N114": -1.55}, "their_changes_from_the_clean_stack": {"N91": 0.1, "N113": 0.1, "N121": 0.09, "O193": 0.07, "N122": 0.09, "N114": 0.1}, "spin_on_the_near_atoms_muB": 0.0, "shift_of_the_oxide's_bands_eV_by_distance_from_that_interface": {"4 Å": 0.08, "7 Å": 0.06, "9 Å": 0.06, "12 Å": 0.04, "15 Å": 0.03}}}, "run_times": ["search of the defect's forms with the learned potential PET-MAD (300 atoms): 326 s on 16 vCPUs (AMD EPYC).", "relaxation with r²SCAN, 4 runs (300 to 301 atoms): 140 to 872 s each on 32 vCPUs (AMD EPYC).", "single point with r²SCAN, 4 runs (300 to 301 atoms): 437 to 5,837 s each on 32 vCPUs (AMD EPYC).", "relaxations with a learned potential, and not DFT (300 atoms): 17 s on one shared H100.", "single point with HSE06, 2 runs (300 to 301 atoms): 314 to 520 s each on one H200.", "single point with LAK, 2 runs (300 to 301 atoms): 1,322 to 5,400 s each on 32 vCPUs (AMD EPYC).", "single point with PBEsol, 2 runs (300 to 301 atoms): 747 to 2,265 s each on 32 vCPUs (AMD EPYC, Intel Xeon)."]}